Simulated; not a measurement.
{"formula": "BaIn(BO3)F2", "space_group": "P6_3/m", "property": "phonon spectrum", "method": {"name": "harmonic phonons by finite displacements in r²SCAN", "program": "The DFT code for the forces and phonopy 4.13 for the interpolation, with our own scripts for the force constants and sums", "known_error": "In our tests of r²SCAN on insulators without moments, the highest optical frequency at Γ, without any longitudinal shift, was typically 1.3% from the measured one (91 crystals) and the entropy at 298 K 1.2% (62), with nine in ten within about 6 and 4%, but one soft polar mode was 30% too low."}, "notes": ["The force constants are from frozen waves at 4 distinct wavevectors, on a superlattice that is at least 10 Å across.", "The LO–TO splitting is from Born charges and ε∞ found by perturbation theory with r²SCAN.", "The optical frequencies at Γ are without the shift of the longitudinal modes.", "The sums over the modes are given whether or not the crystal survives to each temperature, and leave out anharmonicity and thermal expansion.", "An instability between the calculated wavevectors could be missed, as could a weak one to a uniform strain.", "The Debye temperature is that of a Debye spectrum with the same mean frequency, and can lie far from the usual one, which rests on the sound waves.", "The dispersion's lines are in the reciprocal axes of the conventional cell, and run from Γ up to the wave that doubles the primitive cell. A point with * is interpolated, which is least sure for the lowest branches, and can make a real mode imaginary. At ζ = 0 the longitudinal modes have their shift for that direction.", "The remaining notes are on the crystal's structure and ground state.", "The gap in r²SCAN is typically 20 to 30% too narrow, by our tests."], "values": {"has_imaginary_modes": false, "highest_frequency_cm-1": 1354, "optical_frequencies_at_gamma_cm-1": [72, 72, 81, 81, 94, 94, 105, 105, 106, 106, 120, 141, 141, 156, 156, 207, 207, 207, 227, 227, 246, 259, 259, 312, 312, 313, 313, 356, 384, 404, 420, 449, 460, 676, 676, 676, 676, 691, 715, 936, 936, 1277, 1277, 1279, 1279], "highest_longitudinal_frequency_at_gamma_cm-1": 1354, "frequencies_at_zone_boundary_cm-1": {"M": [39, 57, 68, 74, 81, 82, 84, 93, 97, 106, 106, 116, 118, 122, 131, 141, 151, 191, 201, 205, 211, 228, 236, 248, 259, 301, 318, 318, 351, 358, 389, 398, 408, 410, 436, 436, 661, 662, 677, 678, 696, 699, 938, 938, 1293, 1298, 1324, 1342], "A": [42, 42, 42, 42, 66, 66, 91, 91, 91, 91, 121, 121, 121, 121, 136, 136, 181, 181, 181, 181, 247, 247, 248, 248, 248, 248, 312, 312, 312, 312, 366, 366, 439, 439, 462, 462, 676, 676, 676, 676, 717, 717, 936, 936, 1278, 1278, 1278, 1278], "L": [55, 55, 69, 69, 71, 71, 92, 92, 103, 103, 114, 114, 122, 122, 135, 135, 176, 176, 190, 190, 216, 216, 249, 249, 282, 282, 316, 316, 354, 354, 390, 390, 416, 416, 436, 436, 662, 662, 677, 677, 698, 698, 938, 938, 1296, 1296, 1332, 1332]}, "dispersion_cm-1": {"(ζ, 0, 0)": {"ζ = 0": [0, 0, 0, 72, 72, 81, 81, 94, 105, 105, 106, 106, 115, 120, 141, 156, 156, 185, 207, 207, 207, 227, 227, 246, 259, 259, 312, 313, 313, 356, 379, 384, 404, 420, 449, 460, 676, 676, 676, 686, 691, 715, 936, 936, 1277, 1279, 1279, 1354], "ζ = 1/4*": [38, 47, 63, 73, 74, 78, 91, 98, 100, 105, 114, 115, 117, 124, 139, 146, 149, 189, 206, 210, 211, 215, 229, 252, 259, 282, 302, 318, 328, 340, 386, 405, 407, 416, 443, 448, 668, 670, 677, 682, 693, 706, 936, 938, 1286, 1288, 1306, 1350], "ζ = 1/2": [39, 57, 68, 74, 81, 82, 84, 93, 97, 106, 106, 116, 118, 122, 131, 141, 151, 191, 201, 205, 211, 228, 236, 248, 259, 301, 318, 318, 351, 358, 389, 398, 408, 410, 436, 436, 661, 662, 677, 678, 696, 699, 938, 938, 1293, 1298, 1324, 1342]}, "(ζ, ζ, 0)": {"ζ = 0": [0, 0, 0, 72, 72, 81, 81, 94, 105, 105, 106, 106, 115, 120, 141, 156, 156, 185, 207, 207, 207, 227, 227, 246, 259, 259, 312, 313, 313, 356, 379, 384, 404, 420, 449, 460, 676, 676, 676, 686, 691, 715, 936, 936, 1277, 1279, 1279, 1354], "ζ = 1/3*": [54, 65, 65, 69, 69, 82, 96, 96, 98, 101, 107, 107, 109, 121, 121, 147, 153, 198, 198, 207, 207, 233, 239, 251, 251, 307, 311, 311, 363, 370, 393, 393, 409, 409, 433, 433, 666, 668, 669, 669, 697, 697, 939, 939, 1310, 1313, 1313, 1327], "ζ = 1/2": [39, 57, 68, 74, 81, 82, 84, 93, 97, 106, 106, 116, 118, 122, 131, 141, 151, 191, 201, 205, 211, 228, 236, 248, 259, 301, 318, 318, 351, 358, 389, 398, 408, 410, 436, 436, 661, 662, 677, 678, 696, 699, 938, 938, 1293, 1298, 1324, 1342]}, "(0, 0, ζ)": {"ζ = 0": [0, 0, 0, 72, 72, 81, 81, 94, 94, 105, 106, 106, 120, 141, 141, 143, 156, 156, 207, 207, 227, 227, 246, 248, 259, 259, 312, 312, 313, 313, 356, 384, 420, 449, 460, 465, 676, 676, 676, 676, 715, 718, 936, 936, 1277, 1277, 1279, 1279], "ζ = 1/4*": [21, 21, 35, 60, 60, 87, 87, 91, 94, 94, 111, 111, 128, 133, 133, 142, 166, 166, 196, 196, 236, 236, 247, 248, 256, 256, 312, 312, 313, 313, 359, 377, 427, 447, 460, 464, 676, 676, 676, 676, 716, 717, 936, 936, 1277, 1277, 1279, 1279], "ζ = 1/2": [42, 42, 42, 42, 66, 66, 91, 91, 91, 91, 121, 121, 121, 121, 136, 136, 181, 181, 181, 181, 247, 247, 248, 248, 248, 248, 312, 312, 312, 312, 366, 366, 439, 439, 462, 462, 676, 676, 676, 676, 717, 717, 936, 936, 1278, 1278, 1278, 1278]}}, "density_of_states": {"bin_width_cm-1": 100, "percent_of_modes": [18, 23, 14, 12, 9, 0, 11, 2, 0, 4, 0, 0, 4, 5]}, "mean_frequency_cm-1": 390, "mean_frequency_by_element_cm-1": {"Ba": 86, "In": 170, "B": 902, "O": 497, "F": 237}, "debye_temperature_of_the_mean_frequency_K": 749, "widest_gap_cm-1": 337, "branch_groups": [{"branches": 36, "range_cm-1": [0, 465], "kinetic_energy_percent": {"F": 33, "O": 30, "Ba": 17, "In": 16}}, {"branches": 6, "range_cm-1": [661, 718], "kinetic_energy_percent": {"O": 70, "B": 28}}, {"branches": 2, "range_cm-1": [936, 940], "kinetic_energy_percent": {"O": 100}}, {"branches": 4, "range_cm-1": [1277, 1354], "kinetic_energy_percent": {"B": 74, "O": 26}}], "zero_point_energy_meV_per_atom": 72.6, "vibrational_free_energy_meV_per_atom": {"50 K": 72, "100 K": 69, "200 K": 56, "298 K": 35, "600 K": -64, "1000 K": -249}, "vibrational_entropy_J_per_K_mol_atoms": {"50 K": 2.8, "100 K": 8.0, "200 K": 17.0, "298 K": 23.9, "600 K": 38.3, "1000 K": 50.1}, "isochoric_heat_capacity_J_per_K_mol_atoms": {"50 K": 5.1, "100 K": 10.2, "200 K": 15.7, "298 K": 18.6, "600 K": 22.4, "1000 K": 23.9}, "isochoric_specific_heat_at_298_K_J_per_g_K": 0.426, "mean_on_site_force_constant_N_per_m": {"Ba": 73, "In": 319, "B": 638, "O": 332, "F": 79}, "rms_displacement_along_one_axis_at_298_K_Å": {"Ba": 0.103, "In": 0.09, "B": 0.091, "O": 0.105, "F": 0.133}, "rms_displacement_along_one_axis_at_0_K_Å": {"Ba": 0.04, "In": 0.037, "B": 0.055, "O": 0.06, "F": 0.071}, "rms_displacement_by_axis_at_298_K_Å": {"Ba": {"c": 0.098, "perpendicular to c": 0.106}, "In": {"c": 0.086, "perpendicular to c": 0.093}, "B": {"c": 0.107, "perpendicular to c": 0.081}, "O": {"c": 0.13, "perpendicular to c": 0.09}, "F": {"c": 0.094, "perpendicular to c": 0.149}}}, "structure": {"cell": {"a": 5.022, "c": 9.76}, "sites": [["Ba", "2b", 0, 0, 0], ["In", "2c", "1/3", "2/3", 0.25], ["B", "2d", "2/3", "1/3", 0.25], ["O", "6h", 0.3673, 0.0962, 0.25], ["F", "4f", "1/3", "2/3", 0.0336]], "relaxed_in": "r²SCAN", "starting_structure": "a calculated one from the Open Quantum Materials Database"}, "ground_state": {"method": "r²SCAN", "program": "dft", "energy_above_hull_meV_per_atom": 66, "magnetic_order": "none"}, "notes_on_the_results": {"notes": ["The zone's boundary is listed only where a wave doubles the cell. The softest mode there has 43% of its kinetic energy on In, 37% on Ba and 11% on O."]}, "run_times": {"this_property": ["r²SCAN single point (16 atoms, 144 k-points): 13 s on 4 vCPUs (AMD EPYC).", "r²SCAN single point, 44 runs: from 10 s (16 atoms, 144 k-points) to 25 s (32 atoms, 72 k-points) on 16 vCPUs, summing to 12 min.", "r²SCAN DFPT permittivity and Born charges with their ground state (16 atoms, 75 k-points, further k-points of its own for the field's response): 10 s on 16 vCPUs (Intel Xeon).", "phonopy, phonon spectrum and thermal properties from given force constants (16 atoms): 10 s on 4 vCPUs (Intel Xeon).", "phonopy, phonon density of states from given force constants (16 atoms): 5 s on 4 vCPUs (Intel Xeon).", "phonopy, phonon dispersion from given force constants (16 atoms): 1 s on 4 vCPUs (Intel Xeon).", "Together these used 3.4 vCPU-hours."]}}